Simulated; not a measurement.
{"formula": "PuVF6", "space_group": "C2/m", "property": "orbital make-up of the electronic states", "method": {"name": "r²SCAN+U (U = 1 eV on Pu and 1 eV on V), with Löwdin's projections of the states", "program": "dft", "known_error": "We haven't tested it with a U on an f shell, and without a U another choice of orbitals often changes a share by 10 to 60% of itself, and typically moves a centre by 0.1 eV, or by 0.3 for an early metal's d and 0.7 for a metal's p."}, "notes": ["The DFT code projects the states on free atoms' orbitals, made orthogonal by Löwdin's method, and our own script averages over energy, so counts and shares are approximate.", "A shell's centre is the mean energy of the middle 80% of its filled states, over all its element's atoms, and its marks are the means around their 10% and 90% points. Its count includes its share of the bonds, so a formally empty shell has one too.", "What a shell has below the lowest energy that is counted, as in the 2s bands of N, O and F, is left out, so its count can be short.", "Energies are from the valence-band top, and states are counted down to −12 eV. A shell may have gaps between its marks, so its centre is a mean and needn't be a level. Weight in a distant band can pull a mark far out, and the centre too.", "The U lowers the filled states of the shell that it acts on and raises the empty ones, so these figures depend on its size.", "In reality the 5f states of Pu are much changed by spin–orbit coupling and by correlation, which are left out, so their figures are only a rough guide.", "The shares of the highest filled and the lowest empty state are means over any states that are degenerate with them. Those within 0.3 eV can differ, since a flatter band nearby can outweigh that state.", "The rest of the states lies in shells that aren't named, such as most elements' outer s, or in no orbital, as between the atoms. Most metals' empty p shells aren't projected on, so their neighbours' counts and shares take in part of that weight.", "The d shell of Pu is wide enough to take in part of the neighbours' states, so its weight in the filled states can be too high.", "The remaining notes are on the crystal's structure and ground state.", "In our tests on five chlorides and bromides, the gap in r²SCAN with a U was up to 1.5 eV too narrow. We have tested no fluoride, whose gap may be several eV too narrow.", "With spin–orbit coupling a gap in r²SCAN+U is usually too narrow, so it needn't be nearer the real one than the gap without.", "r²SCAN+U can choose the wrong magnetic order, or give one to a crystal that really has none.", "With a U, an order of the d orbitals can distort a crystal far more than it really does."], "caution": "The crystal's structure or ground state is in some doubt; see the notes after the results.", "values": {"filled_shells": {"Pu 6d": {"electrons_per_atom": 0.8, "centre_eV": -5.85, "lower_mark_eV": -7.0, "upper_mark_eV": -4.6}, "Pu 5f": {"electrons_per_atom": 5.2, "centre_eV": -0.44, "lower_mark_eV": -2.6, "upper_mark_eV": 0.0}, "V 3d": {"electrons_per_atom": 2.9, "centre_eV": -2.99, "lower_mark_eV": -6.7, "upper_mark_eV": -0.6}, "F 2p": {"electrons_per_atom": 5.5, "centre_eV": -5.38, "lower_mark_eV": -6.7, "upper_mark_eV": -4.4}}, "shares_within_0.3_eV_of_the_valence_band_top_percent": {"Pu 5f": 91, "F 2p": 4, "V 3d": 4, "the rest": 1}, "shares_within_0.3_eV_of_the_conduction_band_bottom_percent": {"V 3d": 86, "F 2p": 9, "Pu 5f": 2, "Pu 6d": 1, "the rest": 1}, "shares_of_the_highest_filled_state_percent": {"Pu 5f": 91, "V 3d": 5, "F 2p": 3, "the rest": 1}, "shares_of_the_lowest_empty_state_percent": {"V 3d": 89, "F 2p": 6, "Pu 6d": 4}, "other_spins_edge_below_the_valence_band_top_eV": 4.23, "other_spins_edge_above_the_conduction_band_bottom_eV": 1.35, "top_and_bottom_have_opposite_spins": false}, "structure": {"cell": {"a": 10.012, "b": 6.002, "c": 5.741, "beta": 124.77}, "sites": [["Pu", "2a", 0, 0, 0], ["V", "2d", 0, 0.5, 0.5], ["F", "4i", 0.2742, 0, 0.3704], ["F", "8j", 0.0476, 0.27, 0.7764]], "relaxed_in": "r²SCAN+U (U = 1 eV on Pu and 1 eV on V)", "starting_structure": "a calculated one from the Alexandria database"}, "ground_state": {"method": "r²SCAN+U", "program": "dft", "energy_above_hull_meV_per_atom": 94, "magnetic_order": "ferromagnetic"}, "notes_on_the_results": {"notes": ["The remaining notes are on the crystal's structure and ground state.", "The crystal's relaxation moved far from the starting structure.", "The crystal's relaxation began in space group Fm-3m with 8 atoms in the primitive cell, and didn't keep that symmetry.", "The ground state's moments on plutonium are the spins alone, without the orbital moments that spin–orbit coupling brings. The real moments on plutonium, and their order, may be quite different, or they may vanish.", "The electrons with a U may settle in several states, and this is the lowest that a search found in this cell."]}, "run_times": {"this_property": ["r²SCAN+U single point with density of states (8 atoms, 150 k-points, 12×12×12 k-mesh for the density of states, spin-polarised): 40 s on 16 vCPUs (Intel Xeon)."]}}